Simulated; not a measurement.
{"formula": "KYbP2O7·2H2O", "space_group": "P2_1/c", "property": "orbital make-up of the electronic states", "method": {"name": "r²SCAN, with Löwdin's projections of the states", "program": "our DFT code", "known_error": "In our tests on 61 crystals, our DFT code and VASP agreed within 0.05 eV on a centre and 1 point on a share nine times in ten, but another choice of orbitals often changes a share by 10 to 60% of itself, and typically moves a centre by 0.1 eV, or by 0.3 for an early metal's d and 0.7 for a metal's p."}, "notes": ["Our DFT code projects the states on free atoms' orbitals, made orthogonal by Löwdin's method, and our own script averages over energy, so counts and shares are approximate.", "A shell's centre is the mean energy of the middle 80% of its filled states, over all its element's atoms, and its marks are the means around their 10% and 90% points. Its count includes its share of the bonds, so a formally empty shell has one too.", "What a shell has below the lowest energy that is counted, as in the 2s bands of N, O and F, is left out, so its count can be short.", "Energies are from the valence-band top, and states are counted down to −12 eV, or −17 for K 3p. A shell may have gaps between its marks, so its centre is a mean and needn't be a level. Weight in a distant band can pull a mark far out, and the centre too.", "The shares of the highest filled and the lowest empty state are means over any states that are degenerate with them. Those within 0.3 eV can differ, since a flatter band nearby can outweigh that state.", "The rest of the states lies in shells that aren't named, such as most elements' outer s, or in no orbital, as between the atoms. Most metals' empty p shells aren't projected on, so their neighbours' counts and shares take in part of that weight.", "The d shell of Yb is wide enough to take in part of the neighbours' states, so its weight in the filled states can be too high.", "These states are calculated without spin–orbit coupling, which would split Yb 4f.", "The remaining notes are on the crystal's structure and ground state.", "r²SCAN binds trivalent Yb too weakly, by about 0.6 eV for each Yb atom beyond its usual error, and divalent YbCl₂ by 0.4, in our tests against measurement. It also puts Yb's filled 4f levels too high, which narrows the gap of a compound of divalent Yb or closes it.", "Beside the open 4f shell of trivalent Ce, Eu or Yb, the gap in r²SCAN usually opens at the 4f levels, and was 4 to 8 times too narrow in our tests on five oxides.", "With spin–orbit coupling a gap in r²SCAN is usually too narrow, so it needn't be nearer the real one than the gap without.", "r²SCAN can choose the wrong magnetic order, or give one to a crystal that really has none."], "caution": "The crystal's structure or ground state is in some doubt; see the notes after the results.", "values": {"filled_shells": {"K 3p": {"electrons_per_atom": 6.0, "centre_eV": -11.11, "lower_mark_eV": -11.2, "upper_mark_eV": -11.0}, "Yb 5d": {"electrons_per_atom": 1.2, "centre_eV": -3.64, "lower_mark_eV": -6.5, "upper_mark_eV": -1.2}, "Yb 4f": {"electrons_per_atom": 13.0, "centre_eV": -1.21, "lower_mark_eV": -2.3, "upper_mark_eV": -0.2}, "H 1s": {"electrons_per_atom": 0.4, "centre_eV": -6.87, "lower_mark_eV": -7.7, "upper_mark_eV": -4.1}, "P 3p": {"electrons_per_atom": 1.1, "centre_eV": -5.11, "lower_mark_eV": -8.1, "upper_mark_eV": -2.5}, "O 2p": {"electrons_per_atom": 5.0, "centre_eV": -2.95, "lower_mark_eV": -6.7, "upper_mark_eV": -0.8}}, "shares_within_0.3_eV_of_the_valence_band_top_percent": {"Yb 4f": 57, "O 2p": 42, "the rest": 1}, "shares_within_0.3_eV_of_the_conduction_band_bottom_percent": {"Yb 4f": 94, "O 2p": 5, "the rest": 1}, "shares_of_the_highest_filled_state_percent": {"O 2p": 62, "Yb 4f": 37, "the rest": 1}, "shares_of_the_lowest_empty_state_percent": {"Yb 4f": 97, "O 2p": 2, "the rest": 1}, "other_spins_edge_below_the_valence_band_top_eV": 0.14, "other_spins_edge_above_the_conduction_band_bottom_eV": 4.6, "top_and_bottom_have_opposite_spins": false}, "structure": {"cell": {"a": 7.69, "b": 10.395, "c": 9.996, "beta": 93.02}, "sites": [["K", "4e", 0.2469, 0.2197, 0.349], ["Yb", "4e", 0.2502, 0.6204, 0.1711], ["H", "4e", 0.0339, 0.1888, 0.0368], ["H", "4e", 0.2137, 0.4956, 0.4549], ["H", "4e", 0.0735, 0.0749, 0.1309], ["H", "4e", 0.3464, -0.1122, 0.9599], ["P", "4e", 0.1043, 0.6052, 0.8336], ["P", "4e", 0.4663, 0.6481, 0.8746], ["O", "4e", 0.002, 0.5101, 0.2144], ["O", "4e", 0.0871, 0.7161, 0.7349], ["O", "4e", 0.0767, 0.6461, 0.9769], ["O", "4e", 0.1218, 0.1229, 0.0572], ["O", "4e", 0.2799, 0.555, 0.4006], ["O", "4e", 0.3042, 0.5531, 0.8308], ["O", "4e", 0.3701, 0.0691, 0.637], ["O", "4e", 0.4368, 0.6907, 0.0171], ["O", "4e", 0.4569, 0.74, 0.2778]], "relaxed_in": "r²SCAN", "starting_structure": "a calculated one from the Materials Project"}, "ground_state": {"method": "r²SCAN", "program": "our DFT code", "energy_above_hull_meV_per_atom": 16, "magnetic_order": "ferromagnetic", "kind_of_order_is_decided_in_this_method": false}, "notes_on_the_results": {"notes": ["The highest energy at which K 3p holds most of the states is −11.02 eV, and the next band begins 1.60 eV above that.", "The remaining notes are on the crystal's structure and ground state.", "The magnetic order is undecided, since the lowest states are too close to rank with confidence.", "The gap depends on the order: in r²SCAN and on the same k-points, another state, with opposed spins and no net moment, has a gap that is 0.07 eV wider.", "The ground state's band edges weren't searched for again with spin–orbit coupling, so its gap with that may be too wide."]}, "run_times": {"this_property": ["Our DFT code, r²SCAN single point with density of states (68 atoms, 36 k-points, 288-point k-mesh for the density of states, spin-polarised): 8.9 min on 16 vCPUs (AMD EPYC)."]}}